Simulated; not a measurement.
{"formula": "La3Ir3Si7", "space_group": "Amm2", "property": "optical response and colour of a metal", "method": {"name": "r²SCAN", "program": "dft", "known_error": "In our tests on 21 metals, its reflectance near 633 nm missed the measured one by 4 percentage points in the median, but by 19 to 28 in copper, TiN and AuAl₂, and in an earlier test by 38 in VN."}, "notes": ["The spectrum is that of independent particles, without local fields or spin–orbit coupling. The free electrons' damping isn't calculated, but taken as 0.1 eV. The transitions between bands are smeared by 0.1 eV, and their lifetimes, which would smooth peaks and dips, are left out.", "A reflectance is a flat surface's at normal incidence, and the colour is that of its mirror reflection in daylight. They and ε are means over polarisations. The film is free-standing and has that mean ε, and the sunlight is AM1.5G. The sphere is far smaller than the wavelength, and a value for a range is a mean over photon energy.", "r²SCAN misplaces the f levels of La, so the transitions from or to them are unreliable.", "The lowest plasmon is taken as the first energy at which ε₁ rises through zero with an ε₂ under 2, or under 5 if that zero is sharp. The strongest peak of energy loss can lie far higher. Over 8 eV ε₁ often grazes zero, so the plasmon can be many eV wide, and another zero could have counted. Its energy hasn't been tested against measurement."], "values": {"unscreened_plasma_energy_of_free_electrons_eV": 3.46, "least_unscreened_plasma_energy_over_polarisations_eV": 1.86, "polarisation_of_plasmon_and_onset": "along b", "lowest_plasmon_eV": 15.94, "interband_onset_eV": null, "reflectance_percent": {"450 nm": 45, "550 nm": 50, "633 nm": 55, "650 nm": 56}, "permittivity_at_633_nm": {"ε1": -2.4, "ε2": 17}, "interband_ε2": {"0.5 eV": 56, "0.75 eV": 42, "1 eV": 34, "1.25 eV": 28, "1.5 eV": 26, "2 eV": 17, "3 eV": 13, "5 eV": 9.5}, "plasmonic_quality_−ε1/ε2_at_633_nm": 0.14, "colour_CIELAB": {"L*": 76, "a*": 2, "b*": 5, "C*": 6}, "sunlight_absorbed_by_an_opaque_piece_percent": 43, "daylight_through_a_10_nm_film_percent": 29, "width_of_hyperbolic_range_eV": 0.0, "absorption_of_a_small_sphere_in_water_um2_per_um3": {"400 to 700 nm": 17, "700 to 1350 nm": 5.2}, "mean_interband_ε2_from_800_to_2500_nm": 36}, "structure": {"cell": {"a": 4.313, "b": 4.251, "c": 26.831}, "sites": [["La", "2a", 0, 0, 0], ["La", "2a", 0, 0, 0.3686], ["La", "2b", 0.5, 0, 0.6823], ["Ir", "2a", 0, 0, 0.234], ["Ir", "2b", 0.5, 0, 0.5523], ["Ir", "2b", 0.5, 0, 0.8224], ["Si", "2a", 0, 0, 0.1474], ["Si", "2a", 0, 0, 0.5924], ["Si", "2a", 0, 0, 0.7778], ["Si", "2b", 0.5, 0, 0.093], ["Si", "2b", 0.5, 0, 0.2776], ["Si", "2b", 0.5, 0, 0.4618], ["Si", "2b", 0.5, 0, 0.9108]], "relaxed_in": "r²SCAN", "starting_structure": "a guess, made by putting other elements into another crystal's structure, and relaxing or resizing it with learned potentials"}, "ground_state": {"method": "r²SCAN", "program": "dft", "energy_above_hull_meV_per_atom": 4, "magnetic_order": "none"}, "notes_on_the_results": {"notes": ["The free electrons' plasma energy is 3.46 eV (4.0 along a, 4.1 along b and 1.9 along c). The plasmon is given for light polarised along b, where the crystal conducts best. That polarisation's ε₁ first rises through zero at 2.83 eV, but with an ε₂ of 12 that is too damped to count as a plasmon. The lowest zero that is sharp, or has little loss, is the plasmon at 15.94 eV.", "For light polarised along b, the ε₂ of the transitions between bands is already over 1 at 0.3 eV, the lowest energy that is looked at, so no onset is given. A clear window, in which it stays under 1 just above the plasmon, is looked for only where the plasmon lies under 5 eV.", "At 633 nm, by axis, ε is −2.8 + 17i along a, −8.0 + 18i along b and 3.6 + 18i along c. Depending on the polarisation, it reflects 54% along a, 62% along b and 49% along c, a contrast of 13 points.", "The absorption of a small sphere of it in water has no strong, clear peak between 0.5 and 5 eV, but rises to 47 μm² per μm³ by 5 eV. The sphere's plasmon needs ε₁ near −3.5 and a small ε₂.", "From 1.18 eV to 2.82 eV, ε₁ is negative for one polarisation and positive for another, and that is the widest of several such stretches. But to count as hyperbolic it has to be larger in size than ε₂ in both, and no such range is 0.05 eV wide. Within that stretch it comes nearest at 1.88 eV, where ε is −3.5 + 17i along a, −8.7 + 21i along b and 4.0 + 18i along c."]}, "run_times": {"this_property": ["r²SCAN single point with independent-particle optics (13 atoms, 240 k-points, 181 bands, k·p interpolation between the k-points): 3.9 min on 4 vCPUs (AMD EPYC)."]}}